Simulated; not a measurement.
{"formula": "Ag2RhF6", "space_group": "P2_1/c", "property": "band gap", "method": {"name": "HSE06, without phonons or spin–orbit coupling", "program": "dft", "known_error": "In our one test on a magnet of a 4d or 5d metal HSE06's gap was about 2 eV wider than the measured one, and in 44 magnetic insulators of 3d metals it missed by 0.7 eV on average."}, "notes": ["The least direct gap is taken within one spin.", "HSE06's band edges were sought on its k-mesh, at points where the ground state's bands lie at or near their edges, and where its own levels pointed to a narrower gap. So a place that symmetry doesn't fix is usually taken from those bands, and is only rough.", "An atomic sphere holds only a third to three quarters of a 4d or 5d ion's spin.", "Coordinates of k are in the reciprocal axes of the conventional cell.", "The remaining notes are on the crystal's structure and ground state.", "Without a U, r²SCAN can turn an insulating oxide or halide with moments into a metal.", "r²SCAN can give a metal moments that are too large, or that the real one lacks, and can choose the wrong order."], "caution": "The crystal's structure or ground state is in some doubt; see the notes after the results.", "values": {"band_gap_eV": 0.68, "gap_type": "indirect", "valence_top_at": "near k = (0.4, 0, −0.33)", "conduction_bottom_at": "Γ", "least_direct_gap_eV": 0.73, "least_direct_gap_at": "Γ", "sizes_of_the_largest_moments_within_atomic_spheres_μB": {"Rh": 0.57}}, "structure": {"cell": {"a": 5.913, "b": 5.642, "c": 9.952, "beta": 121.71}, "sites": [["Ag", "4e", 0.3147, 0.0557, 0.7894], ["Rh", "2a", 0, 0, 0], ["F", "4e", 0.0285, 0.1275, 0.1892], ["F", "4e", 0.2984, 0.1899, 0.034], ["F", "4e", 0.2675, 0.7405, 0.6241]], "relaxed_in": "r²SCAN", "starting_structure": "a calculated one from the Alexandria database"}, "ground_state": {"method": "r²SCAN", "program": "dft", "energy_above_hull_meV_per_atom": 13, "band_gap_eV": 0.0, "magnetic_order": "ferromagnetic"}, "notes_on_the_results": {"notes": ["Both edges belong to the minority spin.", "The structure was relaxed as a metal's, since r²SCAN leaves it no gap.", "The remaining notes are on the crystal's structure and ground state.", "The crystal's relaxation moved far from the starting structure.", "Started from a learned potential's guess instead, DFT relaxes the crystal into another form, with space group P2_1/c and 14.93 Å³ per atom, which is 5 meV per atom lower.", "The crystal lies 13 meV per atom above another structure of this formula, one from OQMD in space group P4_2/mnm.", "The ground state leaves out spin–orbit coupling, which is strong on Rh, and can change or remove the moments, and with them the order and any gap."]}, "run_times": {"this_property": ["HSE06 single point with band energies, 2 runs (18 atoms, 75 k-points, spin-polarised): 3.6 min (bands at 14 k-points) and 4.3 min (bands at 7 k-points) on 16 vCPUs (AMD EPYC).", "HSE06 single point with band energies (18 atoms, 75 k-points, bands at 14 k-points, spin-polarised): 2.0 min on 32 vCPUs (AMD EPYC).", "PBEsol+U single point, 4 runs (18 atoms, 12 k-points, spin-polarised): 11 to 12 s each on 4 vCPUs (AMD EPYC), summing to 45 s.", "PBEsol+U search for the lowest filling of the orbitals (18 atoms, 12 k-points, spin-polarised, light settings): 4.5 min on 4 vCPUs (AMD EPYC).", "PBEsol+U single point (18 atoms, 12 k-points, spin-polarised): 17 s on 4 vCPUs (AMD EPYC).", "Together these used 3.6 vCPU-hours."]}}